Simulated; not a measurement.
{"formula": "Sc3NiSi3", "space_group": "C2/m", "property": "surface energy and work function", "of": {"face": "(2 0 -1)", "termination": "Sc, with ScSi at 0.24 Å beneath it as cut"}, "method": {"name": "r²SCAN on a slab", "program": "dft", "known_error": "In our r²SCAN tests, work functions were 0.2 eV too low on average and up to 0.7 (37 faces of 16 crystals), and five elements' mean surface energies within 21% of measurement; compounds' are untested."}, "notes": ["The slab has no spin, so any moment that Ni would take up at the face is left out.", "The surface stress is rough: in our test on one face of a metal, it went from 0.8 to 1.9 N/m with the mesh and the thickness.", "The cut breaks 23.1 Sc–Sc (3.30 to 3.54 Å), 16.8 Sc–Si (2.75 to 2.89 Å), 4.2 Sc–Ni (2.89 Å) and 2.1 Si–Si (2.47 Å) bonds per nm², for the two new faces together.", "The slab is bare and stoichiometric. A learned potential (PET-OMat) chose its cut and starting positions, from which r²SCAN relaxed it. A reconstruction may have been missed, and no other thickness was tried."], "structure": {"cell": {"a": 9.789, "b": 3.975, "c": 12.787, "beta": 110.3}, "sites": [["Sc", "4i", 0.0263, 0, 0.3795], ["Sc", "4i", 0.1002, 0, 0.9209], ["Sc", "4i", 0.2431, 0, 0.2266], ["Ni", "4i", 0.2555, 0, 0.5954], ["Si", "4i", 0.3664, 0, 0.4546], ["Si", "4i", 0.382, 0, 0.924], ["Si", "4i", 0.4596, 0, 0.7627]], "relaxed_in": "r²SCAN", "starting_structure": "a calculated one from the Materials Project", "slab": {"atoms": 42, "thickness_A": 14.7, "surface_cell": {"a": 3.97, "b": 12.16, "gamma": 80.6}}}, "values": {"surface_energy_J_per_m2": 1.26, "work_function_eV": 3.02, "tensile_surface_stress_averaged_over_directions_N_per_m": 0.6, "outer_atoms_move_out_from_slab_middle_A": {"Sc": -0.2}}, "ground_state": {"method": "r²SCAN", "program": "dft", "energy_above_hull_meV_per_atom": 0, "magnetic_order": "none"}, "run_times": {"this_property": ["The learned potential PET-OMat, first guess at the structure, which DFT may not use (14 atoms): 13 s on 4 vCPUs (AMD EPYC).", "The learned potential PET-OMat, screening and relaxations of candidate slabs, 3 runs (at most 112 atoms): from 30 s (1 face) to 3.4 min (16 faces) on 16 vCPUs, summing to 4.5 min.", "r²SCAN relaxation in a fixed cell, 3 runs (cell with vacuum): from 16 s (14 atoms, 100 k-points, 5 steps) to 1.9 min (84 atoms, 12 k-points, 5 steps) on 16 vCPUs (AMD EPYC), summing to 3.4 min.", "r²SCAN single point, 6 runs: from 19 s (14 atoms, 196 k-points, cell with vacuum) to 2.3 min (84 atoms, 30 k-points, cell with vacuum) on 16 vCPUs (AMD EPYC), summing to 6.7 min.", "Together these used 3.9 vCPU-hours.", "These runs were for 3 cuts of its faces together."]}}